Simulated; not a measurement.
{"formula": "Li2Sn3(P2O7)2", "space_group": "P-1", "property": "Bader charges", "method": {"name": "r²SCAN, with Bader's analysis of the density", "program": "our DFT code", "known_error": "In our tests on over 100 crystals, our DFT code's and VASP's mean charges of an element differed by 0.01 e in the median, and by about 0.3 e at most, in perchlorates, where our DFT code's match a calculation with all the electrons."}, "notes": ["Sites are numbered by element in the order of the structure's list, and are given only where an element's atoms differ by 0.05 e or more.", "A Bader charge is not an oxidation state: in a salt it's usually smaller, and in an alloy it also counts how the atoms share the space.", "Our own script averages the atoms' charges, and gives any maximum of the density on a bond between two like atoms of a non-metal or metalloid to those atoms.", "The values leave out spin–orbit coupling.", "The remaining notes are on the crystal's structure and ground state.", "The gap in r²SCAN is typically 20 to 30% too narrow, by our tests."], "values": {"mean_charges_e": {"Li": 0.91, "Sn": 1.55, "P": 3.86, "O": -1.57}, "charges_of_unlike_sites_e": {"O1": -1.57, "O2": -1.58, "O3": -1.62, "O4": -1.58, "O5": -1.53, "O6": -1.55, "O7": -1.55}, "mean_basin_volumes_Å3": {"Li": 3.4, "Sn": 22.3, "P": 2.9, "O": 16.6}}, "structure": {"cell": {"a": 6.265, "b": 7.417, "c": 8.149, "alpha": 104.9, "beta": 99.44, "gamma": 112.54}, "sites": [["Li", "2i", 0.2789, 0.9551, 0.6982], ["Sn", "1a", 0, 0, 0], ["Sn", "2i", 0.3329, 0.539, 0.2979], ["P", "2i", 0.0747, 0.2508, 0.6713], ["P", "2i", 0.3476, 0.6889, 0.9378], ["O", "2i", 0.055, 0.0737, 0.7373], ["O", "2i", 0.1591, 0.7831, 0.448], ["O", "2i", 0.1457, 0.4488, 0.8527], ["O", "2i", 0.2431, 0.8201, 0.8739], ["O", "2i", 0.2853, 0.3125, 0.5911], ["O", "2i", 0.3979, 0.7409, 0.1394], ["O", "2i", 0.429, 0.3005, 0.12]], "relaxed_in": "r²SCAN", "starting_structure": "a calculated one from the Materials Project"}, "ground_state": {"method": "r²SCAN", "program": "our DFT code", "energy_above_hull_meV_per_atom": 63, "magnetic_order": "none"}, "notes_on_the_results": {"notes": ["The remaining notes are on the crystal's structure and ground state.", "Another structure of this formula, one from the Materials Project in space group P-1 too but with its atoms arranged differently, lies 21 meV per atom below the crystal."]}, "run_times": {"this_property": ["Our DFT code, r²SCAN single point with Bader charges (23 atoms, 120 k-points): 32 s on 16 vCPUs (Intel Xeon)."]}}